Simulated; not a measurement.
{"formula": "Ni7Ge", "space_group": "P-6m2", "property": "electric field gradients and quadrupole couplings", "method": {"name": "r²SCAN", "program": "our DFT code", "known_error": "In our tests on 74 crystals, none a known magnet or with a U, 83 quadrupole couplings lay typically 10% from the measured ones, but small ones can be far off, and in four salts with nearly degenerate d orbitals Fe's Mössbauer splittings were mostly 1.6 to 3 times too large."}, "notes": ["The gradients are for atoms at rest. Vzz is the tensor's principal value of largest size. A coupling is the size of eQVzz/h, for the isotope's tabulated quadrupole moment Q (Stone, IAEA, INDC(NDS)-0833, 2021). A site's number counts its element's sites in the structure's order.", "The gradients are those of the magnetic state, whose order, uneven filling of the orbitals or slight distortion can give a site a gradient or an asymmetry that the structure's symmetry forbids. Where it makes a site's atoms differ, the largest is given. An NQR line leaves out the hyperfine field of that order, which would split it.", "The remaining notes are on the crystal's structure and ground state.", "r²SCAN can give a metal moments that are too large, or that the real one lacks, and can choose the wrong order."], "caution": "Some of these results are doubtful; see the notes after them.", "structure": {"cell": {"a": 4.951, "c": 4.074}, "sites": [["Ni", "1a", 0, 0, 0], ["Ni", "3j", 0.5031, 0.4969, 0], ["Ni", "3k", 0.8344, 0.1656, 0.5], ["Ge", "1d", "1/3", "2/3", 0.5]], "relaxed_in": "r²SCAN", "starting_structure": "a calculated one from the Alexandria database"}, "values": {"sites": {"Ni1": {"Vzz_1e21_V_per_m2": -1.83, "asymmetry": 0.0, "isotope": "61Ni", "quadrupole_coupling_size_MHz": 7.18, "highest_NQR_line_MHz": 3.59}, "Ni2": {"Vzz_1e21_V_per_m2": -1.07, "asymmetry": 0.31, "isotope": "61Ni", "quadrupole_coupling_size_MHz": 4.18, "highest_NQR_line_MHz": 2.12}, "Ni3": {"Vzz_1e21_V_per_m2": 1.85, "asymmetry": 0.28, "isotope": "61Ni", "quadrupole_coupling_size_MHz": 7.23, "highest_NQR_line_MHz": 3.67}, "Ge": {"Vzz_1e21_V_per_m2": 0.61, "asymmetry": 0.0, "Vzz_axis": "along c", "isotope": "73Ge", "quadrupole_coupling_size_MHz": 2.89, "highest_NQR_line_MHz": 0.482}}}, "ground_state": {"method": "r²SCAN", "program": "our DFT code", "energy_above_hull_meV_per_atom": 53, "magnetic_order": "ferromagnetic"}, "notes_on_the_results": {"notes": ["By Löwdin's projections, Ge's p orbital along the axis of Vzz holds 1.11 electrons, and the two across it 1.09 each on average. These counts move charge from anions to cations, so they compare only between sites with like neighbours, and to about 0.03 electron. In our tests an imbalance of under 0.2 electron followed the gradient poorly.", "The gradient at Ni1, Ni2 and Ni3 is less sure than the known error says. In our repeats of gradients over 0.3 × 10²¹ V/m² that passed our other checks, our DFT code's and VASP's sizes differed by over a quarter at 17 of 48 sites of Ni and 12 of 44 of Ir, against 4% of all others.", "At Ni1, Ni2 and Ni3, a coarser mesh of k-points may change the gradient by up to a quarter, or by 0.04 × 10²¹ V/m² where it is small.", "The remaining notes are on the crystal's structure and ground state.", "Another structure of this formula, one from Alexandria in space group Fm-3m, lies 32 meV per atom below the crystal."]}, "run_times": {"this_property": ["Our DFT code, r²SCAN single point with electric field gradients, 2 runs (8 atoms, spin-polarised): 76 s (2,704 k-points) and 2.9 min (5,780 k-points) on 16 vCPUs (AMD EPYC).", "Our DFT code, r²SCAN single point (8 atoms, 1,200 k-points, spin-polarised): 2.9 min on 4 vCPUs (AMD EPYC).", "Together these used 78 vCPU-minutes."]}}